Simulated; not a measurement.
{"formula": "Ce4TiO4Se4", "space_group": "C2/m", "property": "electric field gradients and quadrupole couplings", "method": {"name": "r²SCAN", "program": "dft", "known_error": "In our tests on 74 crystals, none a known magnet or with a U, 83 quadrupole couplings lay typically 10% from the measured ones, but small ones can be far off, and in four salts with nearly degenerate d orbitals Fe's Mössbauer splittings were mostly 1.6 to 3 times too large."}, "notes": ["The gradients are for atoms at rest. Vzz is the tensor's principal value of largest size. A coupling is the size of eQVzz/h, for the isotope's tabulated quadrupole moment Q (Stone, IAEA, INDC(NDS)-0833, 2021). A site's number counts its element's sites in the structure's order.", "Spin–orbit coupling is left out, which can move the gradients at and beside Ce. In our tests it moved some heavy elements' by next to nothing, and Bi's in Bi₂Se₃ by over half.", "The gradients are those of the magnetic state, whose order, uneven filling of the orbitals or slight distortion can give a site a gradient or an asymmetry that the structure's symmetry forbids. Where it makes a site's atoms differ, the largest is given. An NQR line leaves out the hyperfine field of that order, which would split it.", "The remaining notes are on the crystal's structure and ground state.", "r²SCAN leaves the 4f electron of trivalent Ce at the Fermi level, which can make an insulator a metal. A partly filled 4f shell has several states in r²SCAN, and a calculation can end in one that is up to 0.1 eV per atom above the lowest.", "r²SCAN can give a metal moments that are too large, or that the real one lacks, and can choose the wrong order."], "caution": "The crystal's structure or ground state is in some doubt; see the notes after the results.", "structure": {"cell": {"a": 16.34, "b": 3.872, "c": 9.854, "beta": 118.34}, "sites": [["Ce", "4i", 0.2225, 0, 0.3197], ["Ce", "4i", 0.4763, 0, 0.6718], ["Ti", "2a", 0, 0, 0], ["O", "4i", 0.0502, 0, 0.2199], ["O", "4i", 0.3173, 0, 0.5906], ["Se", "4i", 0.1167, 0, 0.6286], ["Se", "4i", 0.381, 0, 0.9796]], "relaxed_in": "r²SCAN", "starting_structure": "a calculated one, made by putting other elements into a structure from the Materials Project or the Crystallography Open Database and relaxing it with the learned potential PET-OMat"}, "values": {"sites": {"Ce1": {"Vzz_1e21_V_per_m2": null}, "Ce2": {"Vzz_1e21_V_per_m2": null}, "Ti": {"Vzz_1e21_V_per_m2": -9.82, "asymmetry": 0.17, "Vzz_axis": "towards a neighbouring O", "isotope": "49Ti", "quadrupole_coupling_size_MHz": 58.7, "highest_NQR_line_MHz": 12.5}, "O1": {"Vzz_1e21_V_per_m2": 0.76, "asymmetry": 0.65, "isotope": "17O", "quadrupole_coupling_size_MHz": 0.471, "highest_NQR_line_MHz": 0.132}, "O2": {"Vzz_1e21_V_per_m2": 0.56, "asymmetry": 0.08, "isotope": "17O", "quadrupole_coupling_size_MHz": 0.349, "highest_NQR_line_MHz": 0.104}, "Se1": {"Vzz_1e21_V_per_m2": 2.43, "asymmetry": 0.29}, "Se2": {"Vzz_1e21_V_per_m2": -6.81, "asymmetry": 0.52}}}, "ground_state": {"method": "r²SCAN", "program": "dft", "energy_above_hull_meV_per_atom": 0, "magnetic_order": "ferromagnetic", "kind_of_order_is_decided_in_this_method": false}, "notes_on_the_results": {"notes": ["In 10²¹ V/m², Vzz comes out as +6.49 (asymmetry 0.48) at Ce1 and +10.9 (asymmetry 0.01) at Ce2. That isn't given as a value, since the f shell may be partly filled, and this calculation can't be relied on for which of its orbitals are filled.", "At O1, O2, Se1 and Se2, a coarser mesh of k-points may change the gradient by up to a quarter, or by 0.04 × 10²¹ V/m² where it is small.", "The remaining notes are on the crystal's structure and ground state.", "The magnetic order is undecided, since the lowest states are too close to rank with confidence."]}, "run_times": {"this_property": ["r²SCAN single point with electric field gradients, with its SCF unconverged (13 atoms, 756 k-points, spin-polarised): 8.4 min on 16 vCPUs (Intel Xeon).", "r²SCAN single point with electric field gradients (13 atoms, 756 k-points, spin-polarised): 16 min on 32 vCPUs (Intel Xeon).", "r²SCAN single point with electric field gradients (13 atoms, 375 k-points, spin-polarised): 5.5 min on 16 vCPUs (AMD EPYC).", "Together these used 12 vCPU-hours."]}}